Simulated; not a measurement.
{"formula": "KY(TeO3)2", "space_group": "Pnma", "property": "relaxed structure and ground state", "method": {"name": "r²SCAN+rVV10", "program": "dft", "spin_orbit_shift_from": {"band gap": "r²SCAN+rVV10+SOC", "formation energy": "r²SCAN+rVV10+SOC"}, "in_general": "The crystal is relaxed with density functional theory in a plane-wave PAW code, using r²SCAN+rVV10, with spin. That is r²SCAN, a meta-GGA functional, with the nonlocal rVV10 term for dispersion forces. DFT starts from a learned potential's guess (PET-MAD or PET-OMat) where that lies near the starting structure, and from the starting structure too where the guess goes far. A few collinear magnetic orders are tried wherever a moment survives, and the relaxation keeps the starting symmetry unless such an order lowers it. All this is at 0 K, for perfectly ordered crystals, without zero-point energy, spin–orbit coupling or a Hubbard U."}, "structure": {"cell": {"a": 13.44, "b": 6.016, "c": 8.335}, "sites": [["K", "4c", 0.135, 0.25, 0.0115], ["Y", "4c", 0.4142, 0.25, 0.7814], ["Te", "4c", 0.1943, 0.25, 0.504], ["Te", "4c", 0.416, 0.25, 0.2232], ["O", "4c", 0.332, 0.25, 0.5433], ["O", "4c", 0.4836, 0.25, 0.026], ["O", "8d", 0.0159, 0.5127, 0.8147], ["O", "8d", 0.1968, 0.0117, 0.361]], "relaxed_in": "r²SCAN+rVV10", "starting_structure": "a measured one from the Crystallography Open Database", "before_relaxation": {"space_group": "Pnma", "cell": {"a": 13.563, "b": 5.991, "c": 8.56}, "sites": [["K", "4c", 0.1296, 0.25, 0.0043], ["Y", "4c", 0.409, 0.25, 0.7878], ["Te", "4c", 0.197, 0.25, 0.5042], ["Te", "4c", 0.4202, 0.25, 0.2213], ["O", "4c", 0.3311, 0.25, 0.5528], ["O", "4c", 0.4783, 0.25, 0.0248], ["O", "8d", 0.0104, 0.5127, 0.8066], ["O", "8d", 0.2007, 0.0116, 0.3676]]}}, "values": {"volume_Å3_per_atom": 16.85, "density_g_per_cm3": 4.72, "formation_energy_eV_per_atom": -2.084, "cohesive_energy_eV_per_atom": 4.82, "band_gap_eV": 3.26, "least_direct_gap_eV": 3.26, "formation_energy_with_spin_orbit_eV_per_atom": -2.073, "band_gap_with_spin_orbit_eV": 3.25, "magnetic_order": "none"}, "measured": ["Measured at 298 K: a = 13.563 Å, b = 5.991 Å and c = 8.560 Å (Kim et al., Inorganic Chemistry, 2014; COD 4341954). The relaxed volume is 3.1% smaller. In the measured cell, the relaxed fractional coordinates put every atom within 0.11 Å of its measured place."], "notes_on_the_results": {"notes": ["Relaxed KY(TeO₃)₂: space group Pnma, 40 atoms in the primitive cell, 16.85 Å³ per atom, 4.72 g/cm³", "Neighbours: K has 10 O at 2.78 to 3.35 Å. Y has 6 O (3 at 2.24 and 3 at 2.27 Å) [YO₆ octahedron, angles 86 to 94°]. Te1 and Te2 have 3 O at 1.86 to 1.88 Å [TeO₃ trigonal pyramid]. O1 and O3 have 1 Te at 1.86 to 1.88 Å, 1 Y at 2.24 to 2.27 Å and 2 K at 2.78 to 3.05 Å. O2 has 1 Te at 1.88 Å and 1 Y at 2.24 Å. O4 has 1 Te at 1.86 Å, 1 Y at 2.27 Å and 2 K at 3.03 and 3.35 Å. The shortest K–Te distance is 3.68 Å and K–Y 3.81 Å.", "Formation energy: −2.084 eV per atom, from bcc K (space group Im-3m), hcp Y (space group P6_3/mmc, ferromagnetic in r²SCAN+rVV10, unlike the real metal; the moments lower it by about 40 meV per atom), trigonal Te (space group P3_121) and O₂ molecules.", "Magnetism: no moments survive from a start with parallel spins.", "Band gap (r²SCAN+rVV10): 3.26 eV, direct, at Γ.", "Band gap in r²SCAN+rVV10, with spin–orbit coupling: 3.25 eV, against 3.26 eV without it. With it the gap is direct, or nearly so.", "In r²SCAN+rVV10 the coupling raises the formation energy by 0.011 eV per atom, to −2.073."]}, "run_times": {"this_calculation": ["The learned potential PET-MAD, first guess at the structure, which DFT may not use (40 atoms): 13 s on 4 vCPUs (AMD EPYC).", "r²SCAN+rVV10 single point, 2 runs (40 atoms): 14 s (18 k-points, spin-polarised) and 34 s (60 k-points) on 16 vCPUs (AMD EPYC).", "r²SCAN+rVV10 single point (40 atoms, 12 k-points): 21 s on 4 vCPUs (AMD EPYC).", "r²SCAN+rVV10 relaxation (40 atoms, 18 k-points, 9 steps): 17 s on 16 vCPUs (AMD EPYC).", "r²SCAN+rVV10 single point with band energies, 2 runs (40 atoms, 18 k-points): 8 s (bands at 7 k-points) and 34 s (bands at 80 k-points) on 16 vCPUs (AMD EPYC).", "r²SCAN+rVV10+SOC single point with band energies (40 atoms, 12 k-points, bands at 13 k-points): 29 s on 16 vCPUs (AMD EPYC).", "Together these used 39 vCPU-minutes."]}}